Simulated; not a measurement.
{"formula": "Mg3WO6", "space_group": "Pa-3", "property": "effective masses", "method": {"name": "r²SCAN without spin–orbit coupling or phonons, as the bare bands' conductivity masses, averaged over each edge's carriers at 300 K", "program": "The DFT code and BoltzTraP2 26.3.1"}, "notes": ["The distance to the next band is the least at one k-point, among the states within 0.1 eV of the edge.", "Spin–orbit coupling on its heavy atoms can change the masses markedly.", "Coordinates of k are in the reciprocal axes of the conventional cell.", "The remaining notes are on the crystal's structure and ground state.", "In a wide-gap oxide of Ti, V, Nb, Ta, Mo or W, the gap in r²SCAN is typically 0 to 15% below the measured edge of absorption, by our tests.", "With spin–orbit coupling a gap in r²SCAN is usually too narrow, so it needn't be nearer the real one than the gap without."], "caution": "Some of these results are doubtful; see the notes after them.", "structure": {"cell": {"a": 9.819}, "sites": [["Mg", "24d", 0.0939, 0.2477, 0.3692], ["W", "8c", 0.379, 0.379, 0.379], ["O", "24d", 0.0435, 0.192, 0.5633], ["O", "24d", 0.0912, 0.7086, 0.6948]], "relaxed_in": "r²SCAN", "starting_structure": "a calculated one from the Materials Project"}, "values": {"electron_mass_mₑ": 10, "electron_density_of_states_mass_mₑ": 20, "effective_density_of_conduction_states_at_300_K_per_cm3": 2.2e+21, "conduction_bottom_at": "near k = (0.35, 0, 0)", "distance_to_the_next_conduction_band_eV": 0.0, "hole_mass_mₑ": 5.6, "hole_density_of_states_mass_mₑ": 12, "effective_density_of_valence_states_at_300_K_per_cm3": 1e+21, "valence_top_at": "near k = (0.35, 0, 0)", "distance_to_the_next_valence_band_eV": 0.0}, "ground_state": {"method": "r²SCAN", "program": "dft", "energy_above_hull_meV_per_atom": 73, "magnetic_order": "none"}, "notes_on_the_results": {"notes": ["With spin–orbit coupling the conduction bottom is at Γ, so the electrons' masses may differ from these.", "The remaining notes are on the crystal's structure and ground state.", "Another structure of this formula, one from Alexandria in space group R-3, lies 40 meV per atom below the crystal.", "The ground state's band edges weren't searched for again with spin–orbit coupling, so its gap with that may be too wide."], "on_the_method": {"known_error": "We have no test on bands as narrow as its electrons' and holes', whose masses depend strongly on the functional, and whose real carriers often hop as small polarons."}}, "run_times": {"this_property": ["r²SCAN single point with band energies, 8 runs (80 atoms, 3×3×3 k-mesh): from 7 s (bands at 1 k-point) to 5.8 min (bands at 160 k-points) on 16 vCPUs, summing to 22 min.", "BoltzTraP2, band interpolation and Boltzmann transport (80 atoms, 44 bands, 183 irreducible k-points): 7 s on 4 vCPUs (AMD EPYC).", "Together these used 5.8 vCPU-hours."]}}